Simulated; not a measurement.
{"material": "P4/mcc NbTe₄(110) on Pm-3m YMg(110)", "family": "joints between two conductors", "design": {"substrate": "YMg", "film": "NbTe4", "fit": 1}, "method": "One abrupt interface between two stoichiometric slabs in vacuum, at 0 K, with the film strained to the substrate. Each crystal was relaxed beforehand in r²SCAN+rVV10 in VASP. The learned potential PET-MAD ranked its faces and endings, and with D3 chose the arrangement, and but for a ferromagnet set the film's thinning and inner displacements and each slab's far face, which DFT holds as they are. r²SCAN+rVV10 in our DFT code (PAW, 480 eV, dipole correction) relaxed up to 6 Å on each side of the interface, and the same atoms of each slab alone, for up to three pairs of endings. The values are those of the pair with the highest work of separation less what its two cuts cost in the potential.", "check_against_measurements": {"summary": "The works were compared with published values for 30 pairs. The 6 pairs of solid elements, whose values rest on estimated surface energies, were 0.27 J/m² off (root mean square), but the 24 of a metal on a carbide, nitride or boride, mostly measured as liquid drops and then raised by 28% (the median by which the solid metals' calculated surface energies exceed their liquids' measured surface tensions), were 1.3 J/m² too high on average, and their differences hardly beat predicting none (1.15 against 1.26 J/m²). The work functions of 41 faces, nearly all of elements, were 0.31 eV off, and 0.11 eV too low on average. Works between other compounds, and the distance, are unchecked. About a fifth of the library was added after this comparison: most of its magnets, ordered alloys and semimetals, every crystal of over 24 atoms, and those with Pr, Nd or a noble gas.", "properties": {"work of separation": {"bar": "missed, with an error in a change of 1.18 J/m², against a bar of 0.45 and 1.44 for predicting no change", "least_change_taken_as_resolved": "1.45 J/m²"}, "contact potential": {"bar": "missed, with an error in a change of 0.41 eV, against a bar of 0.30 and 0.82 for predicting no change", "least_change_taken_as_resolved": "0.45 eV"}}}, "warnings": ["Nothing tests whether the two crystals would react, or whether this interface could be grown. Other faces, endings or oxygen contents can give very different values."], "caution": "Some of these results are doubtful; see the notes after them.", "substrate": {"formula": "YMg", "space_group": "Pm-3m", "lattice_lengths_A": [3.802, 3.802, 3.802], "face": "(110)", "cells_in_the_ending": 1, "outer_planes_before_relaxing": "YMg, YMg at 2.7 Å", "bare_work_function_eV": 3.72}, "film": {"formula": "NbTe4", "space_group": "P4/mcc", "lattice_lengths_A": [6.55, 6.55, 6.895], "face": "(110)", "cells_in_the_ending": 1, "outer_planes_before_relaxing": "Te₂, Te₂ at 1.3 Å, Nb₂ at 2.2 Å", "bare_work_function_eV": 3.94}, "fit": "1 cell of NbTe₄(110) on 3 of YMg(110), with [001] along [1-11], in 61.3 Å² and 60 atoms; the film is strained by +0.6% and −4.5% in the plane and +0.5% along its normal", "values": {"work_of_separation_J_per_m2": 2.22, "shortest_distance_across_A": 2.79, "contact_potential_eV": 0.22}, "standard_errors": {}, "definitions": {"work_of_separation_J_per_m2": "The energy to part the interface into two relaxed slabs, with the film still strained.", "shortest_distance_across_A": "The shortest distance between an atom of the substrate and one of the film.", "contact_potential_eV": "The film's work function less the substrate's, on the bare faces that join."}, "search": ["the learned potential PET-MAD, with D3's dispersion, relaxed 32 placings, and has a work of separation of 2.14 J/m² for this one", "YMg ends, before relaxing and in one cell of its face, in YMg, YMg at 2.7 Å", "NbTe₄ ends, before relaxing and in one cell of its face, in Te₂, Te₂ at 1.3 Å, Nb₂ at 2.2 Å"], "other_endings": [], "bonding": "shortest distance across 2.79 Å (Te–Mg, the film's atom first); contacts within 1.17 times their covalent radii and 0.7 Å of both atoms' shortest: Te–Mg 6.5 per nm² at 2.79–3.09 Å, Te–Y 16.3 per nm² at 2.84–3.37 Å", "structure": {"cell_A": [[3.802, 5.377, 0.0], [-7.605, 5.377, 0.0], [0.0, 0.0, 40.32]], "symbols": "Y Mg Y Mg Y Mg Y Mg Y Mg Y Mg Y Mg Y Mg Y Mg Y Mg Y Mg Y Mg Y Mg Y Mg Y Mg Te Te Te Te Nb Nb Te Te Te Te Te Te Te Te Nb Nb Te Te Te Te Te Te Te Te Nb Nb Te Te Te Te", "substrate_atoms": 30, "positions_from_the_learned_potential_A": [[-3.8, 5.37, 7.11], [-1.9, 8.06, 6.95], [-3.81, 8.06, 9.62], [-1.9, 5.38, 9.71], [-3.8, 5.38, 12.33], [-1.9, 8.07, 12.33], [-3.65, 8.09, 14.98], [-1.73, 5.43, 15.12], [-3.9, 5.41, 17.62], [-1.21, 7.48, 17.75], [-3.8, 10.74, 7.11], [-5.71, 8.06, 6.95], [-0.0, 2.69, 9.62], [-5.7, 5.38, 9.71], [0.0, 0.0, 12.33], [1.9, 2.69, 12.33], [-0.15, 2.57, 14.86], [-5.73, 5.51, 15.03], [-3.74, 10.41, 17.92], [1.62, 2.64, 17.23], [-0.0, 5.37, 7.11], [-1.9, 2.68, 6.95], [-0.0, 8.06, 9.62], [1.9, 5.38, 9.71], [0.0, 5.38, 12.33], [-1.9, 2.69, 12.33], [-3.74, 2.83, 14.96], [1.71, 5.26, 15.32], [0.9, 4.35, 19.87], [-1.65, 2.88, 17.74], [-7.23, 5.73, 33.37], [-4.4, 7.76, 33.37], [-5.14, 4.25, 32.38], [1.1, 3.86, 32.39], [-3.92, 9.44, 31.12], [-5.82, 6.75, 31.12], [-1.02, 1.33, 30.42], [-3.02, 6.78, 30.42], [-6.07, 4.9, 28.91], [2.02, 3.22, 28.92], [-3.71, 3.23, 28.86], [-0.35, 4.88, 28.87], [-1.18, 1.43, 27.5], [-2.87, 6.67, 27.5], [-0.12, 6.74, 26.64], [-2.03, 4.05, 26.65], [-4.77, 3.98, 25.79], [0.72, 4.12, 25.79], [-2.22, 2.17, 24.44], [-1.66, 5.81, 24.37], [0.14, 0.44, 24.18], [-4.03, 7.47, 23.88], [-4.8, 3.99, 22.9], [1.1, 3.79, 22.67], [-3.72, 9.54, 21.93], [-5.9, 6.45, 21.98], [-0.91, 1.22, 20.42], [-1.75, 5.33, 19.59], [-5.4, 4.19, 19.95], [-4.57, 7.72, 19.65]], "relaxed_positions_A": [[-3.8, 5.37, 7.11], [-1.9, 8.06, 6.95], [-3.81, 8.06, 9.62], [-1.9, 5.38, 9.71], [-3.8, 5.38, 12.33], [-1.9, 8.07, 12.33], [-3.64, 8.11, 14.98], [-1.72, 5.43, 15.13], [-3.92, 5.45, 17.63], [-1.18, 7.48, 17.77], [-3.8, 10.74, 7.11], [-5.71, 8.06, 6.95], [-0.0, 2.69, 9.62], [-5.7, 5.38, 9.71], [0.0, 0.0, 12.33], [1.9, 2.69, 12.33], [-0.13, 2.56, 14.86], [-5.72, 5.51, 15.01], [-3.74, 10.52, 17.93], [1.62, 2.72, 17.26], [-0.0, 5.37, 7.11], [-1.9, 2.68, 6.95], [-0.0, 8.06, 9.62], [1.9, 5.38, 9.71], [0.0, 5.38, 12.33], [-1.9, 2.69, 12.33], [-3.75, 2.87, 14.95], [1.74, 5.28, 15.26], [0.86, 4.41, 19.93], [-1.63, 2.97, 17.76], [-7.22, 5.65, 33.41], [-4.39, 7.69, 33.4], [-5.13, 4.17, 32.42], [1.12, 3.79, 32.43], [-3.91, 9.36, 31.16], [-5.81, 6.67, 31.16], [-1.01, 1.25, 30.46], [-3.01, 6.71, 30.46], [-6.06, 4.83, 28.95], [2.03, 3.14, 28.96], [-3.7, 3.15, 28.9], [-0.33, 4.8, 28.9], [-1.16, 1.36, 27.54], [-2.86, 6.6, 27.54], [-0.11, 6.67, 26.68], [-2.01, 3.98, 26.68], [-4.76, 3.91, 25.83], [0.74, 4.05, 25.82], [-2.19, 2.08, 24.52], [-1.67, 5.75, 24.45], [0.21, 0.39, 24.22], [-4.03, 7.41, 23.92], [-4.75, 3.91, 22.9], [1.15, 3.75, 22.7], [-3.68, 9.48, 22.01], [-5.86, 6.38, 21.99], [-0.93, 1.24, 20.48], [-1.79, 5.39, 19.66], [-5.44, 4.22, 19.93], [-4.62, 7.77, 19.67]], "largest_force_eV_per_A": 0.038}, "notes_on_the_results": {"known_limit": "The crystals have begun to react or mix, which the values include, where atoms have lost at least half of their shortest bonds to their own crystal and are bonded to the other: 1 Y of YMg (from Mg to Te) and 1 Te of NbTe₄ (from Nb to Y).", "warnings": ["The interface has rearranged, moving an atom of Y in YMg by 2.6 Å and an atom of Te in NbTe₄ by 2.4 Å. The work includes that, and another search could end elsewhere."]}, "run_times": ["structure search with the learned potential PET-MAD and D3 (60 atoms): 108 s on 16 vCPUs (AMD EPYC).", "r²SCAN+rVV10 relaxation of a slab in our DFT code, 3 runs (30 to 60 atoms): 16 to 109 s each on 16 vCPUs (AMD EPYC).", "r²SCAN+rVV10 single point of a slab in our DFT code, 3 runs (30 to 60 atoms): 15 to 96 s each on 16 vCPUs (AMD EPYC)."]}